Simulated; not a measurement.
{"property": "binding of a point defect to a dislocation", "host": "InP", "host_structure": "zinc-blende", "dislocation": "90° Shockley partial", "burgers_vector": "1/6⟨112⟩, 2.41 Å long", "line": "⟨110⟩", "glide_plane": "{111}", "core": "P core", "form": "glide set, with the double-period reconstruction", "defect": "Be in place of In", "series": ["Substitutes for In, and its vacancy, at the 90° Shockley partial (P core; double period) in InP, by defect", "Be in place of In at the dislocations of InP, by dislocation"], "definition": "The defect's energy in the perfect crystal less that at its best place found at the core, each over the same cell without it, so that a positive value means attraction. The defect is defined by the atoms added and removed, and may take any shape. The main value has the Fermi level at the middle of each method's own gap, and on each side the charge that HSE06 makes stable there, among those found. The cores' own bands keep their filling.", "cell": "A periodic cell of 576 atoms, 16.7 Å long along the line, has two straight dislocations of opposite sign, joined by a ribbon of intrinsic stacking fault. Each lies 20 Å from the nearest other, and the cell was strained to cancel its mean stress, except along the line. The two cores are chemically unlike, and can carry opposite charges, which shifts each one's electrostatic potential. One dislocation takes the defect.", "method": "Plane-wave PAW DFT in our DFT code, at 0 K, with no vibrations or spin–orbit coupling. Every run has a cutoff of 330 eV (the middle of its fade, and below the program's default for many elements) and Gaussian smearing of 0.01 eV. r²SCAN relaxed the structures, at its own lattice. The values in HSE06 and a dielectric-dependent r²SCAN hybrid (10.3% exact exchange, which is 1/ε∞ in r²SCAN) are single points on those. Each supercell's energy follows our DFT code's search for lower electronic states, magnetic ones included. The reference is a perfect supercell of 576 atoms with the same length along the line. Forces are under 0.02 eV/Å, at the k-point (¼, ¼, ¼). Charged cells have Kumagai and Oba's correction, with r²SCAN's static permittivity (a mean of 12.7), and the two cells are aligned by the potential at the atoms farthest from the cores. A charge counts only where our own test finds its carriers bound to the defect, and not spread through the cell or along a core. A carrier that only a hybrid's own relaxation would trap is missed.", "search": "At the core the learned potential PET-MAD made 65 relaxations, from unlike sites and from random leaps. At each charge of the main search another learned potential relaxed 45 starts. DFT relaxed 17 structures: the lowest of those and some sites picked for their strain or bonding, and at other charges its own lowest and some with a bond opened. The perfect crystal was searched likewise, with 3 in DFT.", "known_errors": "This kind of calculation missed its small check against measurements. In Si, r²SCAN binds neutral O 44% and neutral B 90% more strongly than measured, and neutral Au 53% more weakly, though measurements average over sites. A weaker check of sites, mostly against images of nitride alloys, passed with 9 of 10: in eight cases in GaN, AlN and diamond (four from one experiment) r²SCAN puts the solute on the observed side of the core, as its size alone would, and in GaN it picks the dislocation that gathers more Al, but not the one that gathers more Mg. Binding energies in other hosts, and the charge levels, are unchecked. In 15 repeats, a cell with 1.8 times the atoms changed r²SCAN's binding by 0.025 eV (3%) on average, and by up to 0.08 eV (20%) for a charged dopant in GaAs. In 5, a longer line changed it by 0.016 eV (1%) on average. In 29 random cases, two searches from different seeds, one twice as wide and neither with exchanges of atoms, gave main values within 0.05 eV in 25. For a vacancy and an interstitial in SiC they differed by 0.6 and 0.7 eV (19 and 66%). In 6 cases the energy at some charge differed by over 0.1 eV, so the other charges and the levels are less sure. On 67 bindings in 14 semiconductors, r²SCAN in VASP differed by 0.024 eV (2%) on average, and at most by 0.18 eV (43%), for Cu in InP. That leaves out five in which VASP ended in another spin state, and those in which it gave no value. In 58 tests of r²SCAN, PBEsol and RPBE on small cells, these settings gave forces within 0.5% of those at 600 eV with the default cores.", "doubts": ["A charged defect's binding here includes the electrostatic potential of a charged line, which depends on the distance to the other core, and in a real crystal on its screening."], "charge": {"at_the_core": -1, "in_the_perfect_crystal": -1}, "binding_energy_eV": {"r²SCAN": 0.49, "HSE06": 0.53, "dielectric-dependent r²SCAN hybrid": 0.52}, "agreement": "All find attraction. They span 0.04 eV, or 8% of their mean size.", "by_charge": {"+1": {"r²SCAN at the core": "changes the other dislocation's bonds, probably by passing carriers to it", "r²SCAN in the perfect crystal": "leaves holes in a band"}, "0": {"r²SCAN at the core": "leaves holes in a band", "r²SCAN in the perfect crystal": "leaves holes in a band"}, "−1": {"r²SCAN at the core": "4 P at 2.17–2.28 Å, 0.0 μB", "r²SCAN in the perfect crystal": "4 P at 2.26 Å, 0.0 μB", "binding_eV": {"r²SCAN": 0.49, "HSE06": 0.53}}, "−2": {"r²SCAN at the core": "4 P at 2.17–2.28 Å, 1.0 μB, but not stable while the clean core is neutral, so the core itself may hold these carriers", "r²SCAN in the perfect crystal": "not calculated"}}, "charge_levels": {"about": "Transitions between the charges that count, in eV above the perfect crystal's valence edge, so with no shallow, hydrogen-like ones. HSE06 has only the charges that r²SCAN makes stable, or nearly so, in or near its gap, at the core or in the crystal. The core's are given only within the window in which the clean core stays neutral, as judged by the clean array's bands and by opening a bond to trap two carriers. Here it's narrowed by a deeper trap, which separate runs found by relaxing a guest's charged form without the guest.", "r²SCAN": {"crystal's_gap": 1.03, "in_the_perfect_crystal": "none found", "window": [0.49, 0.97], "at_the_core": "none found", "binding_eV_with_the_Fermi_level_at_the_window's_ends": [0.49, 0.49]}, "HSE06": {"crystal's_gap": 1.36, "in_the_perfect_crystal": "none found", "window": [0.55, 1.23], "at_the_core": "none found", "binding_eV_with_the_Fermi_level_at_the_window's_ends": [0.53, 0.53]}}, "by_place": {"about": "r²SCAN's binding at each unlike place that it relaxed, with the charge −1 there and in the perfect crystal.", "columns": ["x from the core's middle (Å)", "y", "the clean site's volume (% over the crystal's)", "nearest atoms", "binding (eV)"], "rows": [[-3.4, -2.6, -3.3, "4 P at 2.17–2.28 Å", 0.49], [3.5, -2.6, -1.7, "4 P at 2.18–2.29 Å", 0.43], [-2.3, -6.1, -3.4, "4 P at 2.21–2.24 Å", 0.4], [-3.3, -2.6, -2.3, "4 P at 2.20–2.31 Å", 0.39], [-0.6, 0.9, 4.4, "4 P at 2.22–2.55 Å", 0.19], [4.4, 1.1, 6.3, "3 P at 2.12–2.22 Å", 0.14], [-11.9, -9.3, 0.0, "4 P at 2.25–2.27 Å", 0.0, "between the dislocations"]]}, "structures_in_r²SCAN": {"about": "Of the main states. Atoms are given in Å from the guest, with z along the line, and at the core y normal to {111}. The crystal's nearest neighbours are 2.56 Å apart. A Löwdin charge depends on its basis, and suits only a comparison of the two places.", "clean_core": {"period_ang": 8.35, "in_8.35_ang_of_line": {"rings_of_3_4_5_or_7_atoms": {"5": 4, "7": 8}, "atoms_without_their_four_usual_neighbours": {"P bonded to 3 In and 1 P": 4}}, "shortest_and_longest_bonds_ang": {"In–P": [2.49, 2.71], "P–P": [2.24, 2.24]}, "least_and_greatest_bond_angle_deg": [92, 133]}, "at_the_core": {"ang_from_the_core's_middle": 4.3, "side": "the extra half-plane's (compressed)", "clean_site's_Voronoi_volume_percent_over_the_crystal's": -3.3, "clean_site's_neighbours": {"P": 4}, "electron's_potential_energy_at_the_clean_site_over_the_far_atoms'_eV": -0.16, "nearest_atoms": "4 P at 2.17–2.28 Å", "ang_off_its_site": 0.06, "host_atoms_that_moved_over_0.3_bonds": 0, "Lowdin_charge_e": 1.38, "moment_added_to_the_cell_muB": 0.0, "charge_correction_eV": 0.05, "atoms": ["Be 0.00 0.00 0.00", "P 0.86 -0.86 -1.80", "P -2.11 -0.66 0.05", "P 1.02 -0.63 1.91", "P 0.45 2.22 -0.25", "In 3.21 -0.04 -1.68", "P 2.54 2.44 -1.04", "In -3.44 0.12 -1.97", "In 1.04 -3.19 2.12", "In -0.48 3.48 1.90", "In -3.44 0.14 2.05", "In 0.01 0.05 -4.01", "In -2.47 -3.19 0.05", "In 1.00 -3.36 -2.00", "In 0.00 0.07 4.13", "In -0.79 3.48 -2.10", "In 3.43 0.02 2.39", "P -2.99 2.69 2.05"]}, "in_the_perfect_crystal": {"nearest_atoms": "4 P at 2.26 Å", "ang_off_its_site": 0.0, "host_atoms_that_moved_over_0.3_bonds": 0, "Lowdin_charge_e": 1.37, "moment_added_to_the_cell_muB": 0.0, "charge_correction_eV": 0.05, "atoms": ["Be 0.00 0.00 0.00", "P -2.13 -0.75 0.00", "P 0.00 2.26 0.00", "P 1.07 -0.75 -1.85", "P 1.06 -0.75 1.85", "In -3.52 -0.01 -2.01", "In -1.16 3.33 -2.01", "In -3.52 -0.02 2.02", "In -1.16 3.33 2.02", "In -2.36 -3.30 0.00", "In 1.18 -3.30 -2.05", "In 2.33 3.33 0.00", "In 1.18 -3.30 2.05", "In 3.51 -0.01 -2.05", "In 3.51 -0.01 2.05", "In 0.03 -0.02 -4.07", "In 0.03 -0.02 4.07"]}}, "run_times": ["r²SCAN relaxation of the host alone in the dipole's cell, with a search for lower electronic states, in our DFT code (576 atoms): 53 s on one H100.", "a search of a defect's sites and shapes, with the learned potential PET-MAD, 2 runs (576 atoms): 134 to 224 s each on 16 vCPUs (Intel Xeon).", "r²SCAN relaxation of the defect in the dipole's cell, with a search for lower electronic states, in our DFT code, 15 runs (576 atoms): 49 to 529 s each on one H200.", "relaxations with a learned potential, and not DFT, 7 runs (576 atoms): 4 to 7 s each on one shared H100.", "r²SCAN relaxation of the defect in the dipole's cell, with a search for lower electronic states, in our DFT code, 2 runs (576 atoms): 162 to 168 s each on one H100.", "HSE06 single point of the defect in the dipole's cell, with a search for lower electronic states, in our DFT code, 2 runs (576 atoms): 111 to 116 s each on one H200.", "HSE06 single point of the host alone in the dipole's cell, with a search for lower electronic states, in our DFT code (576 atoms): 114 s on one H100.", "HSE06 single point of the defect in the dipole's cell, with a search for lower electronic states, in our DFT code (576 atoms): 126 s on one H100.", "r²SCAN relaxation of carriers that the clean core traps, in the dipole's cell, with a search for lower electronic states, in our DFT code (576 atoms): 789 s on one H100.", "r²SCAN relaxation of carriers that the clean core traps, in the dipole's cell, with a search for lower electronic states, in our DFT code (576 atoms): 63 s on one H200.", "HSE06 single point of carriers that the clean core traps, in the dipole's cell, with a search for lower electronic states, in our DFT code (576 atoms): 121 s on one H100.", "dielectric-dependent r²SCAN hybrid single point of the defect in the dipole's cell, with a search for lower electronic states, in our DFT code (576 atoms): 147 s on one H200.", "dielectric-dependent r²SCAN hybrid single point of the host alone in the dipole's cell, with a search for lower electronic states, in our DFT code (576 atoms): 139 s on one H200.", "r²SCAN relaxation of the host alone in the perfect supercell, with a search for lower electronic states, in our DFT code (576 atoms): 46 s on one H100.", "r²SCAN relaxation of the defect in the perfect supercell, with a search for lower electronic states, in our DFT code, 3 runs (576 atoms): 55 to 106 s each on one H200.", "HSE06 single point of the defect in the perfect supercell, with a search for lower electronic states, in our DFT code (576 atoms): 114 s on one H200.", "HSE06 single point of the host alone in the perfect supercell, with a search for lower electronic states, in our DFT code (576 atoms): 111 s on one H200.", "dielectric-dependent r²SCAN hybrid single point of the defect in the perfect supercell, with a search for lower electronic states, in our DFT code (576 atoms): 148 s on one H200.", "dielectric-dependent r²SCAN hybrid single point of the host alone in the perfect supercell, with a search for lower electronic states, in our DFT code (576 atoms): 148 s on one H200."]}